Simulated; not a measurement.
{"formula": "Ba2ErCu3O6", "space_group": "P4/mmm", "property": "band gap", "method": {"name": "HSE06, without phonons or spin–orbit coupling", "program": "our DFT code", "known_error": "In our tests on nine magnetic oxides of copper, HSE06's gap was always wider than the measured one, by 1.4 eV on average."}, "notes": ["Whether the gap is direct is judged in the zone of the magnetic cell, which is twice as large as the crystal's primitive cell and folds its bands.", "Real 4f levels can lie within the gap, and absorb light below it.", "The remaining notes are on the crystal's structure and ground state.", "Er is calculated as trivalent, with its 4f electrons held in the core, so their moment and levels are left out. Its PAW file is pslibrary's, regenerated with an added f projector that was set by agreement with VASP.", "r²SCAN can choose the wrong magnetic order, or give one to a crystal that really has none."], "structure": {"cell": {"a": 3.832, "c": 11.886}, "sites": [["Ba", "2g", 0, 0, 0.3052], ["Er", "1a", 0, 0, 0], ["Cu", "1d", 0.5, 0.5, 0.5], ["Cu", "2h", 0.5, 0.5, 0.1324], ["O", "2h", 0.5, 0.5, 0.3488], ["O", "4i", 0, 0.5, 0.1182]], "relaxed_in": "r²SCAN", "starting_structure": "a calculated one from the Open Quantum Materials Database"}, "values": {"band_gap_eV": 2.41, "gap_type": "indirect", "least_direct_gap_eV": 3.07, "sizes_of_the_largest_moments_within_atomic_spheres_μB": {"Cu": 0.67}}, "ground_state": {"method": "r²SCAN", "program": "our DFT code", "energy_above_hull_meV_per_atom": 0, "band_gap_eV": 0.19, "magnetic_order_without_4f_moments": "antiferromagnetic"}, "run_times": {"this_property": ["Our DFT code, HSE06 single point with band energies (24 atoms, 18 k-points, bands at 4 k-points, spin-polarised): 5.2 min on 16 vCPUs (AMD EPYC)."]}}